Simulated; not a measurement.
{"material": "amorphous SiO₂/largely crystalline HfO₂ with an oxide layer of Ac, at 3.6×10¹⁴ cations/cm²", "family": "thinner and thicker dipole layers between amorphous silica and largely crystalline hafnia", "design": {"dopant": "Ac", "codopant": null, "share": 50, "cations": 4}, "added_cations_1e14_per_cm2": {"Ac": 3.63}, "method": "Learned potentials made this structure. NEP89 quenched the two films, and PET-MAD relaxed them, and then, with every mass set to 25 u, melted the middle of the stack at 5000 K, held it at 3200 K for 4.5 ps, cooled it to 1400 K in 9 ps and then to 100 K, and relaxed it. r²SCAN at 500 eV (PAW, Γ point, dipole correction) then relaxed it for up to 12 steps, towards 0.12 eV/Å. Atoms tagged 0 stayed where the potentials put them, and those tagged 2 moved as one body. The undoped stacks' and crystalline oxides' values were calculated beforehand in the DFT code, with the same PAW files. A threshold shift is the vacuum step of a blank, which is the same stack with a layer of HfO₂, less this stack's. The blank's layer has as many cations as this one. What HSE06 adds to the blank is taken from a blank with eight. No cell was tested for whether bonds still join the silica to the hafnia.", "check_against_measurements": "At this dose the method failed its check. With La, Al and Y, mean shifts from the blank were 0.165 V off, where predicting no shift gives 0.166, though the three came out in the measured order. From the stack with no layer, which wasn't the check's zero, they were 0.05 V off. The measured values were interpolated or scaled from other doses, and the other elements and quantities are unchecked at this one. No measured shift was compared for Ac.", "limits": "There is no silicon channel, gate metal or fixed charge, and the layer was put at the interface by hand. The potentials have no explicit long-range electrostatics. PET-MAD's energies favour large dipoles more than r²SCAN's do, so it probably exaggerates differences between layers. The slab's free faces can set its gap. The melt's height is fixed by an assumed volume for each oxide, which the added thickness mostly repeats.", "note": "This is one small glass. Its step scatters from glass to glass by 0.6 to 1.2 V, depending on the layer, so only the mean of many is a prediction. A state's shares are as the DFT code divides it among the atoms, and another division would give other shares.", "zero_of_the_shifts": "The blank only adds HfO₂ to HfO₂, which should shift nothing, yet its vacuum step lies 0.21 ± 0.05 V from that of the stack with no layer, for an unknown cause. So the zero of these shifts is unsure by about that much, and those from the blank were mostly more negative than the measured ones.", "threshold_shift_of_all_cells_V": {"mean": -0.321, "standard_error": 0.074, "cells": 128, "mean_from_the_stack_with_no_layer": -0.108}, "r2SCAN": {"vacuum_step_hafnia_less_silica_eV": -0.659, "slab_gap_eV": 3.943, "highest_filled_state_shares": {"Si": 0.0, "O": 0.96, "Hf": 0.04, "Ac": 0.0}, "lowest_empty_state_shares": {"Si": 0.01, "O": 0.49, "Hf": 0.46, "Ac": 0.04}, "threshold_shift_V": -0.493, "largest_force_left_eV_per_angstrom": 0.113, "dopants": {"Ac": {"effective_coordination_number": 6.0, "oxygen_bond_angstrom": 2.567, "share_of_its_oxygens_on_Si": 0.26, "share_of_its_oxygens_on_Hf": 0.83}}, "Si_O_Si_bridges": 43, "oxygens_on_one_Si": 10, "O_O_bonds": 0}, "structure_from_the_learned_potentials": {"cell_angstrom": [10.5, 10.5, 29.0], "elements": "Si O O O O Si O Si O O O O O O O O Si O O O O Si Si O Si Si Si Si O O O O O O O O O Si O O O Si Si O O O Si O Si Si Si Si O O Si O O O O O O O Si Si O O Si Si O Si O O Hf O O O Hf O O Hf O Hf Hf Hf O O O Hf Hf Hf O O O O O O O O O O O Hf O Hf Hf O O O Hf Hf O Hf O Hf O O O O O Hf Hf O O O O O Hf O O O O Hf Hf O Hf O O O O O O O Hf Hf O O Ac Ac Ac O O O O Ac", "tags": "1111100110011010000000000111011101111111110010011001101101101011000000012121111111212112121212121221222211211111112122222122211122122111222212221111111111", "positions_angstrom": [[1.554, 9.764, 11.845], [6.459, 1.003, 11.592], [7.267, 2.055, 13.929], [2.096, 8.211, 11.666], [4.166, 0.055, 10.762], [8.188, 0.898, 7.131], [1.486, 5.811, 5.482], [5.026, 0.418, 12.123], [10.255, 7.216, 11.507], [5.612, 6.841, 7.479], [10.018, 4.666, 8.741], [8.364, 3.559, 10.11], [2.05, 2.985, 13.053], [2.063, 1.444, 8.102], [8.935, 9.259, 10.447], [3.98, 1.221, 6.153], [5.26, 0.381, 6.724], [0.76, 6.857, 7.797], [5.217, 0.581, 8.325], [10.128, 4.132, 6.235], [8.543, 2.496, 7.458], [6.962, 6.324, 8.277], [1.515, 7.2, 6.391], [6.756, 0.891, 6.319], [4.861, 9.972, 9.433], [1.32, 6.767, 11.431], [9.65, 2.714, 10.694], [3.792, 9.924, 17.954], [9.312, 0.175, 6.157], [4.324, 1.736, 12.805], [7.965, 5.861, 11.648], [1.625, 5.62, 12.545], [3.102, 7.544, 6.605], [0.008, 9.648, 12.465], [5.113, 9.713, 13.144], [2.188, 0.269, 12.953], [6.257, 9.33, 10.004], [0.948, 4.145, 12.788], [1.495, 10.423, 10.367], [10.346, 1.733, 9.605], [6.528, 5.404, 9.597], [7.301, 2.141, 12.338], [1.259, 4.335, 6.195], [4.125, 8.691, 8.74], [1.568, 5.978, 10.027], [7.865, 5.227, 7.412], [2.407, 1.551, 6.472], [8.17, 8.331, 12.723], [7.661, 6.786, 12.939], [0.943, 5.465, 8.618], [9.067, 4.085, 7.49], [7.73, 9.169, 9.392], [8.443, 3.113, 15.985], [0.387, 9.993, 8.021], [9.469, 8.597, 11.782], [8.562, 6.301, 14.184], [1.448, 0.438, 5.776], [8.896, 1.911, 11.93], [0.485, 2.295, 15.918], [7.754, 7.709, 8.71], [0.209, 3.705, 11.396], [8.077, 10.421, 8.476], [7.351, 4.648, 10.777], [2.87, 1.671, 13.518], [0.643, 8.482, 5.839], [5.111, 9.277, 6.4], [0.287, 9.986, 6.398], [4.492, 8.036, 7.283], [2.027, 2.975, 5.738], [0.948, 0.635, 9.022], [1.867, 4.512, 7.698], [10.445, 4.221, 14.04], [8.504, 9.652, 21.979], [8.255, 7.89, 17.834], [4.624, 9.645, 23.466], [0.575, 9.253, 19.222], [4.908, 2.468, 18.92], [2.968, 5.987, 19.808], [6.601, 3.795, 18.572], [10.304, 4.279, 16.052], [4.139, 3.446, 17.358], [7.276, 9.858, 17.78], [0.67, 0.89, 23.076], [2.17, 7.702, 19.323], [7.389, 0.903, 21.696], [2.588, 7.109, 17.428], [1.09, 1.737, 18.508], [5.921, 0.898, 23.09], [3.834, 5.49, 17.436], [3.261, 6.136, 21.985], [5.276, 9.366, 17.505], [1.815, 9.638, 23.504], [4.577, 5.694, 15.671], [4.624, 6.14, 23.467], [10.227, 9.04, 15.5], [1.816, 6.135, 23.504], [8.479, 9.734, 19.722], [7.069, 6.152, 23.518], [1.819, 2.637, 23.503], [1.705, 4.253, 17.061], [4.674, 4.396, 21.502], [0.672, 7.889, 23.081], [4.67, 0.893, 21.504], [0.671, 4.388, 23.08], [10.192, 0.63, 19.343], [2.644, 9.592, 16.838], [4.627, 2.648, 23.459], [3.279, 2.84, 19.894], [1.477, 8.105, 15.971], [9.497, 7.894, 19.448], [7.553, 9.365, 15.84], [2.3, 2.248, 16.882], [9.085, 2.391, 19.726], [8.802, 7.538, 15.798], [9.917, 0.902, 21.492], [3.03, 1.654, 15.113], [9.921, 7.897, 21.497], [4.674, 7.888, 21.507], [9.874, 9.652, 23.45], [5.92, 4.398, 23.092], [8.507, 6.152, 21.985], [9.317, 4.416, 17.928], [7.392, 7.9, 21.7], [7.07, 2.649, 23.512], [7.066, 9.649, 23.509], [6.554, 1.228, 18.293], [7.25, 5.718, 18.336], [8.378, 6.248, 19.905], [2.143, 0.888, 21.688], [9.875, 6.146, 23.458], [0.016, 6.484, 16.135], [8.505, 2.652, 21.981], [3.26, 9.639, 21.987], [0.47, 6.644, 19.099], [8.159, 2.627, 17.961], [3.382, 9.369, 19.44], [9.918, 4.4, 21.496], [2.147, 7.887, 21.695], [7.391, 4.405, 21.701], [2.143, 4.388, 21.69], [6.142, 6.624, 13.441], [9.877, 2.648, 23.453], [5.922, 7.895, 23.094], [3.259, 2.64, 21.982], [3.819, 1.047, 17.923], [8.997, 0.674, 17.544], [4.884, 8.242, 14.871], [6.456, 4.438, 14.769], [9.329, 0.856, 14.891], [2.611, 7.891, 14.515], [7.457, 5.954, 16.376], [6.69, 3.667, 11.954], [5.388, 6.254, 18.35], [0.867, 4.215, 19.485]]}, "structure_after_r2SCAN": {"cell_angstrom": [10.5, 10.5, 29.0], "elements": "Si O O O O Si O Si O O O O O O O O Si O O O O Si Si O Si Si Si Si O O O O O O O O O Si O O O Si Si O O O Si O Si Si Si Si O O Si O O O O O O O Si Si O O Si Si O Si O O Hf O O O Hf O O Hf O Hf Hf Hf O O O Hf Hf Hf O O O O O O O O O O O Hf O Hf Hf O O O Hf Hf O Hf O Hf O O O O O Hf Hf O O O O O Hf O O O O Hf Hf O Hf O O O O O O O Hf Hf O O Ac Ac Ac O O O O Ac", "tags": "1111100110011010000000000111011101111111110010011001101101101011000000012121111111212112121212121221222211211111112122222122211122122111222212221111111111", "positions_angstrom": [[1.51, 9.678, 11.826], [6.388, 0.925, 11.538], [7.284, 1.894, 13.85], [2.05, 8.123, 11.657], [4.125, -0.009, 10.76], [8.188, 0.898, 7.131], [1.486, 5.811, 5.482], [4.981, 0.346, 12.132], [10.211, 7.134, 11.452], [5.612, 6.841, 7.479], [10.018, 4.666, 8.741], [8.37, 3.545, 10.044], [2.022, 2.908, 13.099], [2.063, 1.444, 8.102], [8.924, 9.229, 10.449], [3.98, 1.221, 6.153], [5.26, 0.381, 6.724], [0.76, 6.857, 7.797], [5.217, 0.581, 8.325], [10.128, 4.132, 6.235], [8.543, 2.496, 7.458], [6.962, 6.324, 8.277], [1.515, 7.2, 6.391], [6.756, 0.891, 6.319], [4.861, 9.972, 9.433], [1.27, 6.672, 11.454], [9.617, 2.66, 10.656], [3.789, 9.478, 17.991], [9.312, 0.175, 6.157], [4.279, 1.68, 12.782], [7.95, 5.793, 11.631], [1.495, 5.518, 12.578], [3.102, 7.544, 6.605], [-0.024, 9.539, 12.47], [5.085, 9.661, 13.172], [2.159, 0.186, 12.908], [6.252, 9.315, 9.985], [0.864, 4.025, 12.856], [1.449, 10.377, 10.36], [10.361, 1.748, 9.542], [6.524, 5.386, 9.579], [7.294, 2.017, 12.265], [1.259, 4.335, 6.195], [4.125, 8.691, 8.74], [1.574, 5.912, 10.04], [7.865, 5.227, 7.412], [2.407, 1.551, 6.472], [8.13, 8.233, 12.694], [7.61, 6.693, 12.936], [0.943, 5.465, 8.618], [9.067, 4.085, 7.49], [7.728, 9.168, 9.393], [8.426, 2.571, 16.103], [0.387, 9.993, 8.021], [9.43, 8.506, 11.765], [8.512, 6.17, 14.161], [1.448, 0.438, 5.776], [8.835, 1.76, 11.768], [0.471, 1.86, 15.91], [7.754, 7.709, 8.71], [0.142, 3.606, 11.449], [8.077, 10.421, 8.476], [7.343, 4.593, 10.748], [2.835, 1.57, 13.507], [0.643, 8.482, 5.839], [5.111, 9.277, 6.4], [0.287, 9.986, 6.398], [4.492, 8.036, 7.283], [2.027, 2.975, 5.738], [0.948, 0.635, 9.022], [1.867, 4.512, 7.698], [10.377, 3.998, 14.123], [8.59, 9.083, 22.076], [8.251, 7.391, 17.943], [4.71, 9.076, 23.562], [0.605, 8.735, 19.301], [4.916, 2.015, 18.926], [3.046, 5.473, 19.885], [6.622, 3.319, 18.633], [10.265, 3.827, 16.148], [4.116, 3.052, 17.431], [7.27, 9.363, 17.919], [0.756, 0.322, 23.173], [2.218, 7.182, 19.421], [7.475, 0.334, 21.793], [2.622, 6.679, 17.506], [1.07, 1.244, 18.519], [6.007, 0.329, 23.186], [3.904, 5.099, 17.471], [3.347, 5.567, 22.082], [5.28, 8.919, 17.566], [1.901, 9.069, 23.6], [4.633, 5.392, 15.723], [4.71, 5.571, 23.564], [10.236, 8.62, 15.619], [1.902, 5.567, 23.601], [8.524, 9.196, 19.835], [7.155, 5.583, 23.614], [1.905, 2.068, 23.6], [1.665, 3.798, 17.097], [4.76, 3.827, 21.599], [0.758, 7.32, 23.177], [4.756, 0.324, 21.601], [0.757, 3.82, 23.176], [10.219, 0.109, 19.407], [2.695, 9.154, 16.82], [4.713, 2.079, 23.556], [3.332, 2.274, 19.996], [1.467, 7.658, 16.043], [9.541, 7.358, 19.535], [7.551, 8.935, 15.96], [2.274, 1.83, 16.891], [9.12, 1.853, 19.848], [8.828, 7.125, 15.9], [10.003, 0.334, 21.589], [3.044, 1.44, 15.09], [10.007, 7.328, 21.594], [4.76, 7.319, 21.604], [9.96, 9.083, 23.547], [6.006, 3.829, 23.188], [8.593, 5.583, 22.082], [9.344, 3.887, 18.044], [7.478, 7.331, 21.796], [7.156, 2.08, 23.608], [7.152, 9.081, 23.606], [6.556, 0.737, 18.416], [7.339, 5.219, 18.388], [8.433, 5.711, 19.993], [2.229, 0.319, 21.785], [9.961, 5.578, 23.555], [0.016, 6.046, 16.227], [8.591, 2.084, 22.078], [3.346, 9.07, 22.083], [0.532, 6.121, 19.204], [8.173, 2.13, 18.086], [3.392, 8.891, 19.467], [10.004, 3.831, 21.593], [2.233, 7.318, 21.792], [7.477, 3.836, 21.798], [2.229, 3.819, 21.787], [6.102, 6.498, 13.426], [9.963, 2.079, 23.549], [6.008, 7.327, 23.191], [3.345, 2.071, 22.078], [3.815, 0.607, 17.921], [8.987, 0.172, 17.662], [4.804, 8.053, 14.87], [6.495, 4.175, 14.719], [9.198, 0.419, 15.005], [2.534, 7.484, 14.544], [7.672, 5.392, 16.429], [6.708, 3.564, 11.896], [5.489, 5.794, 18.374], [0.948, 3.686, 19.579]]}, "run_times": ["melt and quench of 2 cells with the learned potential PET-MAD, 64 runs (154 atoms): 1,925 to 4,629 s each on 4 vCPUs (AMD EPYC, Intel Xeon).", "r²SCAN relaxation, 128 runs (154 atoms): 229 to 1,231 s each on 16 vCPUs (AMD EPYC, Intel Xeon).", "HSE06 single point, 4 runs (154 atoms): 626 to 1,275 s each on 16 vCPUs (AMD EPYC)."]}